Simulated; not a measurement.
{"formula": "Y2NbRu2", "space_group": "Immm", "property": "electric field gradients and quadrupole couplings", "method": {"name": "r²SCAN", "program": "dft", "known_error": "In our tests on 74 crystals, 83 quadrupole couplings of various elements lay typically 10% from the measured ones, and within 25% four times in five, though small ones can be far off."}, "notes": ["The gradients are for atoms at rest. Vzz is the tensor's principal value of largest size. A coupling is the size of eQVzz/h, for the isotope's tabulated quadrupole moment Q (Stone, IAEA, INDC(NDS)-0833, 2021)."], "caution": "Some of these results are doubtful; see the notes after them.", "values": {"sites": {"Y": {"Vzz_1e21_V_per_m2": 4.62, "asymmetry": 0.92}, "Nb": {"Vzz_1e21_V_per_m2": 4.89, "asymmetry": 0.14, "Vzz_axis": "along c", "isotope": "93Nb", "quadrupole_coupling_size_MHz": 37.8, "highest_NQR_line_MHz": 6.3}, "Ru": {"Vzz_1e21_V_per_m2": 7.98, "asymmetry": 0.35, "isotope": "101Ru", "quadrupole_coupling_size_MHz": 88.7, "highest_NQR_line_MHz": 26.0}}}, "structure": {"cell": {"a": 3.926, "b": 5.806, "c": 9.243}, "sites": [["Y", "4i", 0, 0, 0.295], ["Nb", "2b", 0, 0.5, 0.5], ["Ru", "4g", 0, 0.2732, 0]], "relaxed_in": "r²SCAN", "starting_structure": "a calculated one from the Alexandria database"}, "ground_state": {"method": "r²SCAN", "program": "dft", "energy_above_hull_meV_per_atom": 11, "magnetic_order": "none"}, "notes_on_the_results": {"notes": ["By Löwdin's projections, Nb's d orbitals hold 4.25 electrons, and dxy + dx²−y² − (dxz + dyz)/2 − dz² is −0.10, with z along the axis of Vzz. These counts move charge from anions to cations, so they compare only between sites with like neighbours, and to about 0.03 electron. A positive imbalance makes Vzz more positive, but uneven p orbitals, which aren't counted, often outweigh it.", "At Y and Ru, a coarser mesh of k-points may change the gradient by up to a quarter, or by 0.04 × 10²¹ V/m² where it is small.", "Where the asymmetry is near 1, Vzz's sign and axis say little."]}, "run_times": {"this_property": ["r²SCAN single point with electric field gradients (5 atoms, 3,600 k-points): 13 s on 16 vCPUs (AMD EPYC).", "r²SCAN single point with electric field gradients (5 atoms, 1,944 k-points): 30 s on 4 vCPUs (AMD EPYC).", "r²SCAN single point (5 atoms, 864 k-points): 20 s on 4 vCPUs (AMD EPYC).", "Together these used 6.8 vCPU-minutes."]}}